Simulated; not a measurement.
{"formula": "Na4NdPu3S8", "space_group": "R-3m", "property": "relaxed structure and formation energy", "method": {"name": "r²SCAN", "program": "our DFT code", "known_error": "On compounds of Pa to Cm in our tests, with or without rVV10, it missed over 50 measured formation enthalpies by 0.07 to 0.08 eV per atom and 147 volumes by 2.2% on average."}, "notes": ["A learned potential took the relaxation's first steps, and DFT finished it. No distortion of lower symmetry was looked for, except any that an order of spins or orbitals brings, so the crystal may be unstable against one.", "The values with spin–orbit coupling rest on a further run, with no atom moved and the spins started along c. All the others leave it out.", "The hull is built from a list of measured and predicted phases of these elements, in the same method. Most of those were relaxed by a learned potential and then loosely by DFT, which in a few left the potential's cell as it was.", "The density takes Pu's mass number as 244.", "A label such as Na1 counts that element's sites, in the structure's order.", "Our list of phases has no other structure of this formula, so none was compared.", "Nd is calculated as trivalent, with its 4f electrons held in the core, so their moment and levels are left out. Its PAW file is pslibrary's, regenerated with an added f projector that was set by agreement with VASP.", "Holding 4f in the core leaves false steps in formation energy from one lanthanide to the next. The energy above the hull mostly cancels these steps. A frozen 4f shell overstates the lanthanides' contraction. In our r²SCAN tests against measured cells, insulators' volumes were typically 2% too large with Pr or Nd and 1 to 2% too small with Dy to Tm, against 0.5% too large with Y, La or Lu.", "A partly filled 5f shell has several states in r²SCAN, and a calculation can end in one that is up to 0.1 eV per atom above the lowest, with another gap and another ranking of the magnetic orders.", "The moments on plutonium are the spins alone, without the orbital moment, which opposes the spin and is usually as large or larger. The real moments on plutonium, and their order, may be quite different, or they may vanish. With five 5f electrons plutonium's real moment is about 1 μB at most, and with six it is zero, so a larger spin here doesn't mean a larger real moment.", "Plutonium has no stable isotope, so this crystal is radioactive.", "Whether the band gap is direct is left open, since the calculated cell is nearly 4 copies of a smaller one, whose bands it folds together. r²SCAN puts the filled 5f levels of plutonium too high and the empty ones too low, so the real gap may be much wider than r²SCAN's.", "The formation energy isn't corrected for spin–orbit coupling.", "With spin–orbit coupling a gap in r²SCAN is usually too narrow, so it needn't be nearer the real one than the gap without.", "Its values with spin–orbit coupling are our DFT code's without it, plus the changes that VASP finds in r²SCAN, since our DFT code can't add it with our PAW files that hold 4f electrons in the core.", "r²SCAN can choose the wrong magnetic order, or give one to a crystal that really has none."], "caution": "Some of these results are doubtful; see the notes after them.", "values": {"formation_energy_eV_per_atom": -1.979, "energy_above_hull_meV_per_atom": 0, "band_gap_eV": 0.81, "density_g_per_cm3": 5.3, "volume_Å3_per_atom": 24.0, "magnetic_order_without_4f_moments": "ferromagnetic", "kind_of_order_is_decided_in_this_method": false, "net_moment_without_4f_moments_μB_per_formula_unit": 15.0, "band_gap_with_spin_orbit_eV": 0.66, "dimensions_of_bonding": 3, "is_polar": false, "nearest_neighbours_Å": {"Pu–S": 2.81, "Nd–S": 2.84, "Na–S": 2.93}, "neighbours": {"Na1": "6 S at 2.93 Å [NaS₆ octahedron]", "Na2": "6 S at 2.96 Å [NaS₆ octahedron]", "Nd": "6 S at 2.84 Å [NdS₆ octahedron, angles 87 to 93°]", "Pu": "6 S at 2.81 Å [PuS₆ octahedron, angles 87 to 93°]", "S1": "3 Pu at 2.81 Å and 3 Na at 2.96 Å", "S2": "2 Pu at 2.81 Å, 1 Nd at 2.84 Å and 3 Na (1 at 2.93 and 2 at 2.96 Å)"}, "lowest_mixture_of_other_formulas": [{"formula": "NaPuS2", "space_group": "R-3m", "share_of_atoms": 0.75, "formation_energy_eV_per_atom": -1.938, "structure_is_by_analogy": true}, {"formula": "NaNdS2", "space_group": "R-3m", "share_of_atoms": 0.25, "formation_energy_eV_per_atom": -2.081, "structure_is_from": "the Materials Project"}], "energy_above_that_mixture_meV_per_atom": -6}, "structure": {"cell": {"a": 8.192, "c": 19.819}, "sites": [["Na", "3a", 0, 0, 0], ["Na", "9e", 0.5, 0, 0], ["Nd", "3b", 0, 0, 0.5], ["Pu", "9d", 0.5, 0, 0.5], ["S", "6c", 0, 0, 0.2436], ["S", "18h", 0.165, 0.835, 0.0891]], "relaxed_in": "r²SCAN", "before_relaxation": {"source": "a calculated one from the Alexandria database", "space_group": "R-3m", "cell": {"a": 8.135, "c": 19.896}, "sites": [["Na", "3a", 0, 0, 0], ["Na", "9e", 0.5, 0, 0], ["Nd", "3b", 0, 0, 0.5], ["Pu", "9d", 0.5, 0, 0.5], ["S", "6c", 0, 0, 0.2409], ["S", "18h", 0.1637, 0.8363, 0.0901]]}}, "notes_on_the_results": {"notes": ["Through its 6 S, Na1 shares edges with 6 Na and 6 Pu, and corners with 6 Nd. Through its 6 S, Na2 shares edges with 6 Na, 2 Nd and 4 Pu, and corners with 6 Pu. Through its 6 S, Nd shares edges with 6 Na and 6 Pu, and corners with 6 Na. Through its 6 S, Pu shares edges with 6 Na, 2 Nd and 4 Pu, and corners with 6 Na.", "The formation energy is relative to bcc Na, double hcp Nd, distorted δ-Pu (not its usual form, antiferromagnetic in r²SCAN, unlike the real metal) and orthorhombic S₈.", "The magnetic order is undecided, since the lowest states are too close to rank with confidence.", "In VASP's r²SCAN, the gap with spin–orbit coupling is 0.63 eV, against 0.77 eV without it. Its band edges weren't searched for again with spin–orbit coupling, so its gap with that may be too wide."]}, "run_times": {"relaxation_and_ground_state": ["The learned potential PET-OMat, first guess at the structure, which DFT may not use (16 atoms): 6 s on 4 vCPUs (Intel Xeon).", "Our DFT code, r²SCAN single point, 2 runs (16 atoms, spin-polarised): 48 s (3×3×3 k-mesh) and 56 s (4×4×4 k-mesh, light settings) on 4 vCPUs (Intel Xeon).", "Our DFT code, r²SCAN single point, 10 runs (spin-polarised): from 27 s (16 atoms, 5×5×5 k-mesh) to 3.7 min (64 atoms, 16 k-points, light settings) on 16 vCPUs, summing to 17 min.", "Our DFT code, r²SCAN relaxation (16 atoms, 4×4×4 k-mesh, spin-polarised, 6 steps): 1.8 min on 16 vCPUs (Intel Xeon).", "Our DFT code, r²SCAN single point with band energies, 2 runs (16 atoms, 128 k-points, spin-polarised): 44 s (bands at 24 k-points) and 87 s (bands at 62 k-points) on 16 vCPUs (Intel Xeon)."]}}